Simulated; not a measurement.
{"formula": "CuNb3O8", "space_group": "P2_1/c", "property": "relaxed structure and ground state", "method": {"name": "PBE+D3", "program": "dft", "in_general": "The crystal is relaxed with density functional theory in a plane-wave PAW code, using PBE+D3, with spin. That is PBE, a GGA functional, with the D3(BJ) correction for dispersion forces. DFT starts from a learned potential's guess (PET-MAD or PET-OMat) where that lies near the starting structure, and from the starting structure too where the guess goes far. A few collinear magnetic orders are tried wherever a moment survives, and the relaxation keeps the starting symmetry unless such an order lowers it. All this is at 0 K, for perfectly ordered crystals, without zero-point energy, spin–orbit coupling or a Hubbard U."}, "structure": {"cell": {"a": 7.536, "b": 5.056, "c": 15.313, "beta": 107.26}, "sites": [["Cu", "4e", 0.2428, 0.2449, 0.0808], ["Nb", "4e", 0.0158, 0.7459, 0.1643], ["Nb", "4e", 0.2465, 0.7504, 0.424], ["Nb", "4e", 0.4908, 0.2386, 0.3325], ["O", "4e", 0.0044, 0.0715, 0.0985], ["O", "4e", 0.0849, 0.5793, 0.7843], ["O", "4e", 0.1473, 0.0756, 0.4534], ["O", "4e", 0.2351, 0.6039, 0.1552], ["O", "4e", 0.2779, 0.0764, 0.8451], ["O", "4e", 0.3508, 0.6025, 0.5385], ["O", "4e", 0.4156, 0.0737, 0.218], ["O", "4e", 0.4578, 0.5725, 0.8997]], "relaxed_in": "PBE+D3", "starting_structure": "a calculated one from the Materials Project", "before_relaxation": {"space_group": "P2_1/c", "cell": {"a": 7.662, "b": 5.101, "c": 15.563, "beta": 107.17}, "sites": [["Cu", "4e", 0.2339, 0.2418, 0.0778], ["Nb", "4e", 0.0171, 0.7404, 0.1649], ["Nb", "4e", 0.2486, 0.7458, 0.4241], ["Nb", "4e", 0.492, 0.2355, 0.3327], ["O", "4e", 0.0027, 0.067, 0.0993], ["O", "4e", 0.0844, 0.585, 0.784], ["O", "4e", 0.1484, 0.0722, 0.4522], ["O", "4e", 0.2338, 0.5978, 0.1534], ["O", "4e", 0.2803, 0.0804, 0.8453], ["O", "4e", 0.348, 0.5996, 0.5389], ["O", "4e", 0.4165, 0.0695, 0.2192], ["O", "4e", 0.4578, 0.5749, 0.9]]}}, "values": {"volume_Å3_per_atom": 11.61, "density_g_per_cm3": 5.61, "formation_energy_eV_per_atom": -2.33, "band_gap_eV": 0.79, "least_direct_gap_eV": 0.88, "magnetic_order": "none"}, "notes_on_the_results": {"notes": ["Relaxed CuNb₃O₈: space group P2_1/c, 48 atoms in the primitive cell, 11.61 Å³ per atom, 5.61 g/cm³", "Neighbours: Cu has 6 O at 2.08 to 2.37 Å [CuO₆ octahedron, uneven bonds, angles 77 to 104°]. Nb1 has 6 O (5 at 1.84 to 2.06 and 1 at 2.35 Å) [NbO₆ octahedron, uneven bonds, angles 75 to 105°]. Nb2 and Nb3 have 6 O at 1.85 to 2.29 Å [NbO₆ octahedron, uneven bonds, angles 76 to 106°]. O1, O3 and O7 have 2 Nb at 1.87 to 2.07 Å and 1 Cu at 2.08 to 2.29 Å. O2 and O5 have 3 Nb at 1.92 to 2.35 Å. O4 and O6 have 2 Nb (1 at 1.84 to 1.85 and 1 at 2.13 to 2.14 Å) and 1 Cu at 2.12 to 2.15 Å. O8 has 2 Nb at 1.94 and 1.96 Å (135° apart) and 1 Cu at 2.37 Å. The shortest Nb–Nb distance is 3.23 Å and Cu–Nb 3.23 Å.", "Formation energy: −2.330 eV per atom, from fcc Cu (space group Fm-3m), bcc Nb (space group Im-3m) and O₂ molecules.", "Magnetism: no moments. No lower state came from starting with parallel or opposed spins.", "Band gap (PBE+D3): 0.79 eV, indirect, from the zone-boundary point k = (0.5, 0.5, −0.5) to a point near k = (0, 0.26, 0). The least direct gap is 0.88 eV, at a point near k = (0, 0.36, 0). Here k is in the reciprocal axes of the conventional cell."]}, "run_times": {"this_calculation": ["The learned potential PET-MAD, first guess at the structure, which DFT may not use (48 atoms): 20 s on 4 vCPUs (Intel Xeon).", "PBE+D3 single point, 3 runs (48 atoms): from 10 s (18 k-points, spin-polarised) to 19 s (64 k-points) on 16 vCPUs (AMD EPYC), summing to 46 s.", "PBE+D3 single point (48 atoms, 24 k-points, light settings): 38 s on 4 vCPUs (Intel Xeon).", "PBE+D3 relaxation (48 atoms, 36 k-points, 9 steps): 48 s on 16 vCPUs (Intel Xeon).", "PBE+D3 single point with band energies, 2 runs (48 atoms, 48 k-points): 26 s (bands at 59 k-points) and 1.8 min (bands at 102 k-points) on 16 vCPUs (AMD EPYC).", "s-dftd3, D3 dispersion energies at several volumes (48 atoms): 1 s on 4 vCPUs (AMD EPYC).", "Together these used 64 vCPU-minutes."]}}